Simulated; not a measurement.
{"formula": "ZnTe", "space_group": "F-43m", "property": "point defect", "of": {"defect": "Li on Zn's site"}, "method": {"name": "DD-RSH-CAM supercell at one k-point, with the atoms relaxed from where r²SCAN+rVV10 left them after a search in PBEsol, and corrected for its size, with r²SCAN+rVV10's changes of energy in a larger supercell of 128 atoms", "program": "VASP 6.6.1, with our DFT code for the band gap and the permittivities, and pydefect 0.10.1 for the correction", "known_error": "Four deep acceptors' levels were 0.4 to 1.2 eV deeper than measured; those tests had no larger supercell and no relaxation in the hybrid."}, "notes": ["Charges from +1 to −1 were calculated, in a supercell of 54 atoms whose images lie 12.9 Å apart. There, at one mean-value k-point, away from Γ, VASP relaxed six defect structures with PBEsol, and then, with r²SCAN+rVV10, the best at each charge that the defect held. A relaxation stops, often at its first step in the second functional, once it is predicted to gain under 4 meV more in the first or 8 meV in the second, and that gain is counted. One that runs out of steps may have up to 50 meV left. The size correction (after Kumagai and Oba) uses a static permittivity of 10.3.", "Only the nearest neighbours are listed, so longer bonds may be left out.", "A shallow level's depth isn't the hybrid's own, since the model takes its mass and permittivity from the study in r²SCAN.", "The remaining notes are on the crystal's structure and ground state.", "The gap in r²SCAN+rVV10 is typically 20 to 30% too narrow, by our tests.", "With spin–orbit coupling a gap in r²SCAN+rVV10 is usually too narrow, so it needn't be nearer the real one than the gap without."], "caution": "Some of these results are doubtful; see the notes after them.", "structure": {"cell": {"a": 6.082}, "sites": [["Zn", "4a", 0, 0, 0], ["Te", "4c", 0.25, 0.25, 0.25]], "relaxed_in": "r²SCAN+rVV10", "starting_structure": "a measured one from the Crystallography Open Database"}, "values": {"host_band_gap_eV": 2.8, "stable_charges": [0, -1], "transition_levels": [{"charges": "0/-1", "above_valence_band_eV": 0.07, "below_conduction_band_eV": 2.73, "kind": "shallow acceptor"}]}, "measured": ["Measured on ZnTe (F-43m): defect level above the valence band 60.5 meV (for Li, acceptor).", "Measured on ZnTe (F-43m): defect level above the valence band 0.061 eV (for Li, acceptor, Zn site)."], "ground_state": {"method": "r²SCAN+rVV10", "program": "our DFT code", "energy_above_hull_meV_per_atom": 0, "magnetic_order": "none"}, "notes_on_the_results": {"notes": ["VASP then relaxed the perfect cell and two of the defect's structures in DD-RSH-CAM, on the same lattice but without dispersion forces. The perfect cell's atoms hardly moved. The valence-band top is the perfect cell's highest level, moved by r²SCAN's step from its k-point to the true top, and the gap of 2.8 eV is DD-RSH-CAM's by our DFT code. These values leave out spin–orbit coupling, which narrows the ground state's gap by 0.28 eV. DD-RSH-CAM's share of exact exchange falls from 100% at short range to 13% at long range, which is the inverse of the crystal's electronic permittivity, and is half way between at 0.4 Å.", "With r²SCAN+rVV10, VASP also relaxed the states that are stable or nearly so in a larger supercell, of 128 atoms whose images lie 17.2 Å apart, and corrected them likewise. That changed their energies by −0.01 eV at −1. DD-RSH-CAM wasn't run in that cell, and its energies at those charges are given the same changes.", "As the Fermi level rises through the gap, the defect's charge goes from 0 to −1. (0/−1) is shallow: no deeper state of its hole was found, and a hydrogen-like model with a calculated band mass of 0.59 free-electron masses binds it by roughly 0.075 eV. No positive state was found to be stable in the gap.", "Counting from the valence-band top, the study from r²SCAN+rVV10's energies, in HSE06's gap of 2.3 eV, has (0/−1) shallow, about 0.075 eV from the valence-band top by a hydrogen-like model.", "At a charge of −1, it has 4 Te at 2.60 Å, where Zn had 4 Te at 2.63 Å.", "In DD-RSH-CAM some of the charge is in a band at a charge of 0, so that state is left out.", "The defect's own relaxation in DD-RSH-CAM gained 0.02 eV at −1.", "These further numbers aren't settled. A state at a charge of 0 isn't counted, since some of the charge is in a band. If it is counted, then by DD-RSH-CAM's own states, at 0 and −1, (0/−1) lies 0.32 eV above the valence-band top. The energy of so spread a hole depends on the cell. At its one k-point, the perfect crystal's highest filled level lies 0.08 eV below the valence-band top, and the hole gains up to 0.20 eV by exchange with itself."]}, "run_times": {"this_property": ["Our DFT code, r²SCAN DFPT permittivity and Born charges with their ground state (2 atoms, 7×7×7 k-mesh, 7×7×7 k-mesh for the density and further k-points of its own for the field's response): 11 s on 4 vCPUs (AMD EPYC).", "Our DFT code, RPA@r²SCAN dielectric matrix at one q-point with its ground state (2 atoms, 2×2×2 k-mesh, 505 empty bands, 150 eV screening cutoff): 3 s on 4 vCPUs (AMD EPYC).", "Our DFT code, DD-RSH-CAM single point (2 atoms, 6×6×6 k-mesh): 6 s on 16 vCPUs (AMD EPYC).", "Our DFT code, DD-RSH-CAM's screened stand-in single point with band energies (2 atoms, 6×6×6 k-mesh, bands at 3 k-points): 15 s on 16 vCPUs (AMD EPYC).", "Our DFT code, r²SCAN single point, 2 runs (2 atoms): 4 s (6×6×6 k-mesh) and 5 s (9×9×9 k-mesh) on 4 vCPUs (AMD EPYC).", "Our DFT code, r²SCAN single point with band energies, 3 runs (2 atoms): from 3 s (6×6×6 k-mesh, bands at 9 k-points) to 4 s (6×6×6 k-mesh, bands at 45 k-points) on 4 vCPUs (AMD EPYC), summing to 10 s.", "Our DFT code, HSE06 single point with band energies (2 atoms, 6×6×6 k-mesh, bands at 3 k-points): 14 s on 16 vCPUs (AMD EPYC).", "Our DFT code, r²SCAN DFPT Γ-point phonons, permittivity and Born charges with their ground state (2 atoms, 7×7×7 k-mesh, 7×7×7 k-mesh for the density and further k-points of its own for the field's response): 13 s on 4 vCPUs (AMD EPYC).", "pydefect, finite-size charge corrections, 7 runs: 2 to 3 s each on 4 vCPUs, summing to 18 s.", "Its runs, timed or not, include those on the perfect crystal, and the semilocal search for the defect's structures."]}}